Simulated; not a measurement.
{"title": "Ligand's substitution by a radical, on AlN(10-10), with one NH₂ on each top Al and one H on each top N: first AlMe₂Cl monomer binds at N–H and loses Me as CH₄; and in this step the radical NH₂ replaces the grafted group's Cl, which leaves as a radical", "sort": "ligand's substitution by a radical", "process": "Steps of this sort occur in a plasma's half-cycle of atomic layer deposition. These molecules and this surface are one of many combinations that were calculated for comparison, and need not be a working process.", "equation": "N–AlMeCl* + NH₂ → N–AlMe(NH₂)* + Cl", "notation": "A star marks what is bound to the surface. The atoms before a grafted atom count the surface's hydrogens that its ligands have taken, and it may be bonded to more. Me is methyl.", "surface": "AlN(10-10), with one NH₂ on each top Al and one H on each top N, carrying the product of N–H* + AlMe₂Cl → N–AlMeCl* + CH₄. Its Al atom is bonded to one N and one NH₂ of the face's own", "molecules": ["AlMe₂Cl, chlorodimethylaluminium (DMAC)", "NH₂, amino radical"], "series": [{"series": "on AlN(10-10), with one NH₂ on each top Al and one H on each top N: first AlMe₂Cl monomer binds at N–H and loses Me as CH₄; and in this step the radical NH₂ replaces the grafted group's L, which leaves as a radical", "what_changes": "which ligand L reacts", "here": "Cl"}, {"series": "on AlN(10-10), with one NH₂ on each top Al and one H on each top N: first AlMe₂Cl monomer binds at N–H and loses Me as CH₄; and in this step the radical R replaces the grafted group's Cl, which leaves as a radical", "what_changes": "the radical R", "here": "NH₂"}], "method": {"slab": "The slab was cut from the bulk crystal, with 4 bilayers and the same ending on its back. That and the lowest 2 bilayers are held. The best arrangements from annealing with the learned potential PET-MAD-S were at most 0.01 eV lower in DFT. The cell has r²SCAN+rVV10's own lattice constants. For this record DFT relaxed all but the 72 held atoms of the slab's 149 (Al₄₉CH₃₈N₆₀Cl), in a periodic cell of 10.56 by 9.95 Å at 118° (0.93 nm²) that is 30 Å high. Any DFT that went into making the slab beforehand, as for its lattice constants, was done in our DFT code, another plane-wave PAW code.", "dft": "Plane-wave PAW DFT in VASP 6.6.1, with a cutoff of 500 eV, the Γ point alone, Gaussian smearing of 0.01 eV and a dipole correction. Each gas is one molecule in a box, at the same cutoff. The PAW datasets are VASP's Al, C_GW_new, Cl_h, H_GW and N_GW_new, whose projectors are applied in real space on slabs. Structures were converged on r²SCAN+rVV10's own forces, to 0.03 eV/Å unless a doubt says otherwise, by our optimiser, in which a learned potential only chooses the next point. Each energy is then a single point from a fresh start, with its total moment held at a whole number. Where a closed shell on a slab had orbitals that polarise easily, or a narrow gap, a start with opposed moments was tried too, and a triplet if that won, if the gap was narrow or, in r²SCAN+rVV10, if one atom had filled and empty levels close together. A molecule with a small gap was tried at other total moments. Other methods began from r²SCAN+rVV10's moments, and on a slab kept an open shell's total. The lowest state is given, and that search can miss a lower one. The values in HSE06-D3(BJ), rev-vdW-DF2 and RPBE are such single points on r²SCAN+rVV10's structures, and not those methods' own minima or saddles. RPBE has no dispersion term, so can put a state that dispersion binds, as it does a large adsorbed molecule, far too high. Short launches in RPBE start each run, seed its spins, and print the charges of r²SCAN+rVV10's orbitals, which they then hold still. Their energies and forces, of which VASP can warn, aren't used.", "search": "The radical was set down by rule at the most open site, and the path was sought in DFT from there. A wider search, with a learned potential, gave no path that DFT followed without other bonds changing. Each saddle has a negative curvature in DFT, and was followed down on both sides. Another path, or another reaction altogether, may exist.", "zero_point_terms": "They are harmonic, from the vibrations of 13 atoms at and around the reacting bonds, with all the others held. Each is for r²SCAN+rVV10's own states, and needn't suit a method whose value is between others. DFT's are from central differences of 0.03 Å, which soften the turning of an X–H, so that a free H₂'s or HF's reads up to about 200i cm⁻¹. "}, "known_errors": ["This sort of step hasn't been checked against measurements. Where 17 of our saddles' energies from the gas were set against experiments, mostly for small molecules on silicon and metals, r²SCAN+rVV10 was off by 0.38 eV on average (70% of their mean size), and too low in 16. On the same structures the error was 0.30 eV (55%) in rev-vdW-DF2, 0.28 eV (51%) in RPBE. These checks, and any counts of repeated searches, are from calculations in our DFT code, another code. On our DFT code's structures for 81 cases, VASP's barriers and energies differed from that code's by a mean 0.016 eV in r²SCAN+rVV10 (1.4% of their mean size), by 0.009 eV or less in HSE06-D3(BJ) and RPBE (under 1%), and by 0.031 eV in rev-vdW-DF2 (3%). In the 38 quickest of 64 cases that were repeated whole, r²SCAN+rVV10's values differed by a median 0.013 eV (1%). But three of those searches ended with another path or site, and had values up to fourfold, or 1.5 eV, apart.", "In our DFT code, a finer k-mesh moved barriers and reaction energies by under 0.01 eV on average (under 1%), and by 0.17 eV at most.", "Energies are electronic ones, extrapolated to no smearing, with no zero-point, thermal or entropy terms and no spin–orbit coupling. They hold for this slab and coverage, and the slab's size wasn't varied for this case."], "reacting_bonds": {"site_and_mechanism": "at the grafted Al", "bonds_to_form": ["Al144–N150"], "bonds_to_break": ["Al144–Cl149"]}, "outcome": "One saddle was found on the path. The path's largest rise is from the path's end to the products apart.", "values": [{"quantity": "barrier"}, {"quantity": "saddle's energy from the gas", "definition": "The energy of the saddle less that of the reactants apart. It's negative where the saddle lies below the gas's level.", "eV": {"r²SCAN+rVV10": 0.41, "HSE06-D3(BJ)": 0.53, "rev-vdW-DF2": 0.18, "RPBE": 0.73}, "agreement": "The slab's 3 methods with dispersion agree on the sign, and span 0.35 eV, or 85% of r²SCAN+rVV10's value. RPBE, without dispersion, has the same sign as r²SCAN+rVV10.", "zero_point_term_to_add_eV": {"r²SCAN+rVV10": 0.16}}, {"quantity": "reverse barrier"}, {"quantity": "largest rise", "definition": "Each method's own largest rise from one state to a later one, between the reactants and the products, among the states that it calculated. In r²SCAN+rVV10 it's from the path's end to the products apart.", "eV": {"r²SCAN+rVV10": 1.46, "HSE06-D3(BJ)": 1.28, "rev-vdW-DF2": 1.5, "RPBE": 0.97}, "agreement": "The slab's 3 methods with dispersion span 0.22 eV, or 15% of r²SCAN+rVV10's value.", "zero_point_term_to_add_eV": {"r²SCAN+rVV10": -0.01}}, {"quantity": "adsorption energy"}, {"quantity": "reaction energy", "definition": "The energy of the products apart less that of the reactants apart. It's negative where the step releases energy. The surface after was relaxed from this path's end, and may not be in its lowest form.", "eV": {"r²SCAN+rVV10": 0.84, "HSE06-D3(BJ)": 0.81, "rev-vdW-DF2": 0.7, "RPBE": 0.78}, "agreement": "The slab's 3 methods with dispersion agree on the sign, and span 0.14 eV, or 17% of r²SCAN+rVV10's value. RPBE, without dispersion, has the same sign as r²SCAN+rVV10.", "zero_point_term_to_add_eV": {"r²SCAN+rVV10": 0.15}}, {"quantity": "reaction energy before anything leaves", "definition": "The energy of the path's end less that of the reactants apart.", "eV": {"r²SCAN+rVV10": -0.63, "HSE06-D3(BJ)": -0.47, "rev-vdW-DF2": -0.79, "RPBE": -0.19}, "agreement": "The slab's 3 methods with dispersion agree on the sign, and span 0.32 eV, or 51% of r²SCAN+rVV10's value. RPBE, without dispersion, has the same sign as r²SCAN+rVV10.", "zero_point_term_to_add_eV": {"r²SCAN+rVV10": 0.15}}, {"quantity": "desorption energy of what leaves", "definition": "The energy of the products apart less that of the path's end. It includes the surface's relaxation afterwards, and no barrier to it was searched for.", "eV": {"r²SCAN+rVV10": 1.46, "HSE06-D3(BJ)": 1.28, "rev-vdW-DF2": 1.5, "RPBE": 0.97}, "agreement": "The slab's 3 methods with dispersion agree on the sign, and span 0.22 eV, or 15% of r²SCAN+rVV10's value. RPBE, without dispersion, has the same sign as r²SCAN+rVV10.", "zero_point_term_to_add_eV": {"r²SCAN+rVV10": -0.01}}], "notes": ["Where two minima follow each other on the path, the saddle between them wasn't located. They can differ in conformation or in bonding.", "A separate search over sites and conformers found no product of this equation alone that lies more than 0.05 eV below this path's.", "HSE06-D3(BJ)'s exact exchange is on VASP's coarser grid (PRECFOCK = Fast). "], "states": {"about": "All of these are r²SCAN+rVV10's, unless a key names another method. An atom's number is its place in the cell, and a bonded neighbour is any atom within about 1.3 times the sum of the covalent radii, which at a saddle can be a mere contact. Energies count from the surface before the step, with any arriving gas far away. An imaginary wavenumber is from DFT's curvature along a direction that the optimiser's model gave, so its size is roughly a lower limit. Stiff vibrations are the harmonic ones above 1300 cm⁻¹, of the atoms around the reacting bonds alone. An atom's moment is that within its Voronoi cell. A slab's gap and edges are those of the whole thin slab at its k-points, surface states and underside included, so they aren't the material's own. Where a molecule has no bound empty level, its LUMO is a state of its box. The dipole is the whole cell's, and is positive where its positive end is on top. Bader's charges are from VASP's smooth valence density, in basins that critic2 found, and in tests lay up to 0.23 e from those of our DFT code (about 6% of Si's, and 10% of H's). ", "in_order": [{"state": "the surface before the step", "is": "a minimum", "lengths_Å": {"Al144–Cl149": 2.2}, "stiff_vibrations_per_cm": [1442, 1462, 1484, 2990, 3061, 3078, 3270, 3364], "bonded_neighbours_Å": {"Cl149": "Al144 2.20"}, "bader_charges_e": {"Al144": 2.37, "Cl149": -0.82}, "gap_eV": {"r²SCAN+rVV10": 4.19, "HSE06-D3(BJ)": 4.94}, "band_edges_from_the_vacuum_eV": {"r²SCAN+rVV10": {"highest_filled": -5.77, "lowest_empty": -1.59}, "HSE06-D3(BJ)": {"highest_filled": -6.44, "lowest_empty": -1.5}}, "dipole_e_Å": -0.25}, {"state": "the arriving gas", "is": "a molecule of NH₂", "stiff_vibrations_per_cm": [1527, 3339, 3430], "bonded_neighbours_Å": {"N150": "H151 1.03, H152 1.03"}, "bader_charges_e": {"N150": -0.76}, "moments_muB": {"molecule": 1.0, "N150": 0.86}, "homo_lumo_gap_eV": {"r²SCAN+rVV10": 3.94, "HSE06-D3(BJ)": 5.16}}, {"state": "the path's start", "is": "a minimum", "lengths_Å": {"Al144–N150": 3.9, "Al144–Cl149": 2.21}, "bonded_neighbours_Å": {"Cl149": "Al144 2.21", "N150": "H152 1.03, H151 1.03"}, "bader_charges_e": {"Al144": 2.37, "Cl149": -0.82, "N150": -0.81, "sum over the atoms from the gas": 0.0}, "moments_muB": {"cell": 1.0, "N150": 0.84}, "gap_eV": {"r²SCAN+rVV10": 1.54, "HSE06-D3(BJ)": 2.64}, "dipole_e_Å": -0.02}, {"state": "intermediate 1", "is": "a minimum", "energy_eV": -0.21, "lengths_Å": {"Al144–N150": 3.57, "Al144–Cl149": 2.21}}, {"state": "the saddle", "is": "a saddle", "energy_eV": 0.41, "lengths_Å": {"Al144–N150": 1.96, "Al144–Cl149": 2.94}, "angles_deg": {"Cl149–Al144–N150": 55}, "bonded_neighbours_Å": {"Cl149": "none", "N150": "H151 1.01, H152 1.01, Al144 1.96"}, "bader_charges_e": {"Al144": 2.38, "Cl149": -0.56, "N150": -1.21}, "moments_muB": {"cell": 1.0, "N150": 0.54, "Cl149": 0.33}, "gap_eV": {"r²SCAN+rVV10": 1.64, "HSE06-D3(BJ)": 2.58}, "dipole_e_Å": 0.0}, {"state": "the path's end", "is": "a minimum", "energy_eV": -0.63, "lengths_Å": {"Al144–N150": 1.9, "Al144–Cl149": 4.4}, "bonded_neighbours_Å": {"Cl149": "none", "N150": "H152 1.02, H151 1.04, Al144 1.90"}, "bader_charges_e": {"Al144": 2.38, "Cl149": -0.59, "N150": -1.31}, "moments_muB": {"cell": 1.0, "N150": 0.57, "Cl149": 0.28}, "gap_eV": {"r²SCAN+rVV10": 0.77, "HSE06-D3(BJ)": 1.77}, "dipole_e_Å": -0.33}, {"state": "the surface after the step", "is": "a minimum", "lengths_Å": {"Al144–N150": 1.84}, "bonded_neighbours_Å": {"N150": "H152 1.02, H151 1.02, Al144 1.84"}, "bader_charges_e": {"Al144": 2.38, "N150": -1.63}, "gap_eV": {"r²SCAN+rVV10": 4.16, "HSE06-D3(BJ)": 4.91}, "band_edges_from_the_vacuum_eV": {"r²SCAN+rVV10": {"highest_filled": -5.33, "lowest_empty": -1.18}, "HSE06-D3(BJ)": {"highest_filled": -6.0, "lowest_empty": -1.09}}, "dipole_e_Å": -0.03}, {"state": "the leaving gas", "is": "an atom of Cl", "bonded_neighbours_Å": {"Cl149": "none"}, "bader_charges_e": {"Cl149": 0.0}, "moments_muB": {"molecule": 1.0, "Cl149": 1.0}}]}, "structures": {"about": "Positions in Å of the reacting groups and the atoms that hold them, with the vacuum along +z. The slab is periodic in its plane, so two bonded atoms may be printed a cell apart. The minima and saddles are r²SCAN+rVV10's."}, "run_times": ["search for the lowest product with the learned potential PET-MAD and D3(BJ), 2 runs (152 to 154 atoms): 660 to 693 s each on 16 vCPUs (AMD EPYC).", "first guesses at the step's saddles with the learned potential PET-MAD and D3(BJ) (154 atoms): 395 s on 16 vCPUs (Intel Xeon).", "relaxations with a learned potential, and not DFT (149 atoms): 42 s on one shared H100.", "checks of the proposed structures with the learned potential PET-MAD and D3(BJ) (154 atoms): 62 s on 8 vCPUs (AMD EPYC).", "r²SCAN+rVV10 relaxation in VASP, with the learned potential PET-MAD choosing the steps, 14 runs (144 to 151 atoms): 223 to 579 s each on 32 vCPUs (AMD EPYC, Intel Xeon).", "r²SCAN+rVV10 single point in VASP, after a rough start in RPBE, 18 runs (144 to 152 atoms): 198 to 732 s each on 32 vCPUs (AMD EPYC, Intel Xeon).", "r²SCAN+rVV10 relaxation of a molecule in VASP, with the learned potential PET-MAD choosing the steps, 3 runs (1 to 10 atoms): 153 to 507 s each on 8 vCPUs (AMD EPYC, Intel Xeon).", "r²SCAN+rVV10 single point of a molecule in VASP, after a rough start in RPBE, 3 runs (1 to 10 atoms): 121 to 377 s each on 8 vCPUs (AMD EPYC).", "search for the step's paths with the learned potential PET-MAD and D3(BJ) (152 atoms): 11,185 s on 16 vCPUs (AMD EPYC).", "rev-vdW-DF2 single point of a molecule in VASP, after a rough start in RPBE, 2 runs (1 to 3 atoms): 164 to 167 s each on 8 vCPUs (AMD EPYC).", "RPBE single point of a molecule in VASP, after a rough start in RPBE, 2 runs (1 to 3 atoms): 65 to 84 s each on 8 vCPUs (AMD EPYC, Intel Xeon).", "HSE06-D3(BJ) single point of a molecule in VASP, after a rough start in RPBE, 2 runs (1 to 3 atoms): 76 to 87 s each on 8 vCPUs (AMD EPYC, Intel Xeon).", "rev-vdW-DF2 single point in VASP, after a rough start in RPBE, 7 runs (149 to 152 atoms): 162 to 413 s each on 16 vCPUs (AMD EPYC, Intel Xeon).", "RPBE single point in VASP, after a rough start in RPBE, 7 runs (149 to 152 atoms): 141 to 371 s each on 16 vCPUs (AMD EPYC, Intel Xeon).", "HSE06-D3(BJ) single point in VASP, after a rough start in RPBE, 7 runs (149 to 152 atoms): 357 to 804 s each on 32 vCPUs (AMD EPYC).", "r²SCAN+rVV10 force constants by finite differences in VASP, 7 runs (149 to 152 atoms): 3,892 to 13,794 s each on 32 vCPUs (AMD EPYC, Intel Xeon).", "r²SCAN+rVV10 force constants by finite differences in VASP, 2 runs (1 to 3 atoms): 604 to 2,277 s each on 8 vCPUs (AMD EPYC, Intel Xeon).", "r²SCAN+rVV10 search for saddles and their ends in VASP, with the learned potential PET-MAD choosing the steps (152 atoms): 13,481 s on 32 vCPUs (AMD EPYC)."]}